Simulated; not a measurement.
{"formula": "SrTeSe3", "space_group": "Pnma", "property": "electric field gradients and quadrupole couplings", "method": {"name": "r²SCAN+rVV10", "program": "dft", "known_error": "In our tests on 74 crystals, 83 quadrupole couplings of various elements lay typically 10% from the measured ones, and within 25% four times in five, though small ones can be far off."}, "notes": ["The gradients are for atoms at rest. Vzz is the tensor's principal value of largest size. A coupling is the size of eQVzz/h, for the isotope's tabulated quadrupole moment Q (Stone, IAEA, INDC(NDS)-0833, 2021). A site's number counts its element's sites in the structure's order.", "Spin–orbit coupling is left out, which can move the gradients at and beside Te. In our tests it moved some heavy elements' by next to nothing, and Bi's in Bi₂Se₃ by over half.", "The remaining notes are on the crystal's structure and ground state.", "The gap in r²SCAN+rVV10 is typically 20 to 30% too narrow, by our tests."], "caution": "The crystal's structure or ground state is in some doubt; see the notes after the results.", "values": {"sites": {"Sr": {"Vzz_1e21_V_per_m2": -3.3, "asymmetry": 0.25, "Vzz_axis": "towards a neighbouring Se", "isotope": "87Sr", "quadrupole_coupling_size_MHz": 24.3, "highest_NQR_line_MHz": 4.04}, "Te": {"Vzz_1e21_V_per_m2": -27.3, "asymmetry": 0.09}, "Se1": {"Vzz_1e21_V_per_m2": 48.3, "asymmetry": 0.13}, "Se2": {"Vzz_1e21_V_per_m2": 42.6, "asymmetry": 0.12}}}, "structure": {"cell": {"a": 7.553, "b": 7.245, "c": 10.778}, "sites": [["Sr", "4c", 0.2337, 0.25, 0.0911], ["Te", "4c", 0.4565, 0.25, 0.7591], ["Se", "4c", 0.1126, 0.25, 0.5356], ["Se", "8d", 0.1211, 0.5161, 0.8436]], "relaxed_in": "r²SCAN+rVV10", "starting_structure": "a calculated one from the Open Quantum Materials Database"}, "ground_state": {"method": "r²SCAN+rVV10", "program": "dft", "energy_above_hull_meV_per_atom": 63, "magnetic_order": "none"}, "notes_on_the_results": {"notes": ["The remaining notes are on the crystal's structure and ground state.", "The crystal lies 63 meV per atom above another structure of this formula, one built by analogy with a form of SrBiSe₃, in space group P2_12_12_1."]}, "run_times": {"this_property": ["r²SCAN+rVV10 single point with electric field gradients (20 atoms, 72 k-points): 16 s on 16 vCPUs (Intel Xeon)."]}}